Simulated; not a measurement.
{"formula": "C", "space_group": "Fd-3m", "property": "a dopant's or impurity's charge states, levels and formation energy", "of": {"defect": "interstitial O"}, "series": ["Guests between the atoms in C (Fd-3m)", "O between the atoms in different crystals"], "results": {"r²SCAN": {"method": {"name": "r²SCAN supercell at one k-point, searched from several starting structures in PBEsol, corrected for its size, and set against HSE06's band edges, with the energies of the states that are stable or nearly so from a larger supercell of 280 atoms", "program": "VASP 6.6.1 for the supercells and the alignment of the band edges, and our DFT code for the host's permittivities, gap in HSE06 and competing phases, with our own scripts for the search, the relaxations and the size correction", "known_error": "As it's run here, against 10 measured levels of interstitials (all in Si or Ge), this method was 0.08 eV off on average, or 7% of the gap (18% at worst), where guessing mid-gap is 27% off. Any that it didn't find in the gap (2) count as at its edge. That passed our mark. The tests of the method as it's run here weren't blind: the calculation, and our rules for which values count, were refined after results on those cases had been seen, though nothing was fitted to them. Formation energies were checked only for 8 interstitial 3d metals in Si, and were 0.43 eV (16%) from measured ones on average, and mostly too low.", "formation_energies": "They are VASP's, all lowered by 0.02 eV, which is our DFT code's difference from it on single points at a charge of 0, each with its own elements. That is because VASP's PAW files here are lighter."}, "values": {"host_band_gap_in_HSE06_eV": 5.3, "stable_charges": [0], "further_charges_may_be_stable": true, "transition_levels": [], "formation_energy_with_fermi_level_at_valence_band_top_eV": {"0": 9.54}, "formation_energy_with_fermi_level_in_mid_gap_eV": 9.54, "growth_for_these_energies": {"favours_the_defect": "most", "chemical_potentials_from_elements_at_0_K_eV": {"O": -2.1}, "in_equilibrium_with": ["solid CO₂ from the Materials Project"]}}, "bader_charges": {"method": "Bader's partition of r²SCAN's density in our DFT code, on VASP's structures and spins, in units of e. They are usually much smaller than formal charges.", "by_the_cell's_charge": {"0": {"guest": -1.38, "nearest_neighbours": [{"element": "C", "count": 2, "mean_charge": 0.6, "in_the_perfect_crystal": 0.0}]}}}, "second_code": {"method": "Our DFT code repeated the stable states in r²SCAN as single points on VASP's structures and spins, with its own PAW files and its own energies of the elements. It then searched each for a lower electronic state, with the spin free and the atoms held. The structures, the band edges, any change in a larger supercell and any hydrogen-like estimate are taken from the first calculation, so those aren't checked.", "formation_energy_from_the_elements_in_mid_gap": {"VASP_eV": 7.46, "dft_eV": 7.44, "difference_as_percent": -0.3}, "search_by_charge": {"0": "It found no state more than 0.05 eV lower."}}}, "HSE06": {"method": {"name": "HSE06 supercell at one k-point, with the atoms relaxed from where r²SCAN left them after a search in PBEsol, and corrected for its size, with r²SCAN's changes of energy in a larger supercell of 280 atoms", "program": "Our DFT code, after the semilocal runs in VASP 6.6.1, with our own scripts for the search, the relaxations and the size correction", "known_error": "As it's run here, against 9 measured levels of interstitials (all in Si or Ge), this method was 0.13 eV off on average, or 12% of the gap (28% at worst), where guessing mid-gap is 26% off. Any that it didn't find in the gap (2) count as at its edge. That missed our pass mark, since it lacked over a fifth of the levels. It gave no value for 1 more. The tests of the method as it's run here weren't blind: the calculation, and our rules for which values count, were refined after results on those cases had been seen, though nothing was fitted to them."}, "values": {"host_band_gap_eV": 5.3, "stable_charges": [0], "further_charges_may_be_stable": true, "transition_levels": []}}, "DD-RSH-CAM": {"method": {"name": "DD-RSH-CAM supercell at one k-point, with the atoms relaxed from where r²SCAN left them after a search in PBEsol, and corrected for its size, with r²SCAN's changes of energy in a larger supercell of 280 atoms", "program": "Our DFT code, after the semilocal runs in VASP 6.6.1, with our own scripts for the search, the relaxations and the size correction", "known_error": "As it's run here, against 9 measured levels of interstitials (all in Si or Ge), this method was 0.23 eV off on average, or 20% of the gap (54% at worst), and mostly too high, where guessing mid-gap is 26% off. Any that it didn't find in the gap (2) count as at its edge. That missed our pass mark, since it lacked over a fifth of the levels. It gave no value for 1 more. The tests of the method as it's run here weren't blind: the calculation, and our rules for which values count, were refined after results on those cases had been seen, though nothing was fitted to them."}, "values": {"host_band_gap_eV": 5.56, "stable_charges": [0], "further_charges_may_be_stable": true, "transition_levels": []}}}, "agreement": "The functionals r²SCAN, HSE06 and DD-RSH-CAM agree that this defect stays neutral, with no donor or acceptor level. Further charges may be stable in each. These results aren't independent: the hybrids start from r²SCAN's structures and spins, or from each other's, and try no other charge, and r²SCAN takes HSE06's band edges.", "formation_energy_from_the_elements_in_mid_gap": {"about": "The guest comes from its element at 0 K, and any atom that it replaces returns to its own, so no compound limits their chemical potentials. The Fermi level is in the middle of HSE06's gap, and each method has its own lowest charge there. The elements have r²SCAN's structures and magnetic orders in each method, but for weak moments and moves worth under 0.05 eV, and any change that r²SCAN found in a larger supercell is added in each. Unless it's noted otherwise, the r²SCAN and rev-vdW-DF2 values are VASP's, shifted by our DFT code's difference from it on single points in r²SCAN. The HSE06 value comes from the same code and supercells as its levels, with no dispersion forces. The rev-vdW-DF2 value comes from single points in VASP on r²SCAN's structures and spins, at each charge within 0.5 eV of the lowest in r²SCAN. HSE06's and rev-vdW-DF2's formation energies haven't been checked against measurements.", "r²SCAN": {"program": "VASP, shifted towards our DFT code", "charge": 0, "energy_eV": 7.44}, "HSE06": {"program": "our DFT code", "charge": 0, "energy_eV": 7.23, "by_charge_with_fermi_level_at_valence_band_top_eV": {"0": 7.23}}, "rev-vdW-DF2": {"program": "VASP, shifted towards our DFT code", "charge": 0, "energy_eV": 7.15}, "agreement": {"on_the_sign": "they agree", "spread_eV": 0.29, "spread_as_percent_of_the_mean_size": 4}}, "explaining_quantities": {"about": "These are for the first supercell, and the charges that came out stable, except those whose energy is only an estimate. Each functional relaxes from the last one's structure, and stops once it's predicted to gain under 8 meV more (16 in r²SCAN, after its first step), so distances may be a few hundredths of an Å off its own minimum, or still the last one's. One k-point can split bonds that should be equal, by as much as 6% for a soft centre in a narrow gap, and so a splitting of that size doesn't show a real distortion. A guest's move off its site may be false too. Orbitals are Kohn–Sham ones at the supercell's one k-point, which misses the band edges, and count from that functional's own valence-band top with no correction for the cell's charge, so they aren't transition levels. The nearest atoms needn't all be bonded.", "host_band_edges_on_r²SCAN's_structure_with_the_mean_potentials_aligned": {"r²SCAN": {"valence_band_top_eV": 0.0, "conduction_band_bottom_eV": 4.33}, "HSE06": {"valence_band_top_eV": -0.6, "conduction_band_bottom_eV": 4.7}}, "host_static_permittivity_in_r²SCAN_principal_values": [5.8, 5.8, 5.8], "r²SCAN": {"moments_and_shares": "within VASP's atomic spheres", "by_charge": {"0": {"no_atom_moved_in_this_functional": true, "nearest_atoms_Å": {"C": [1.27, 1.28, 1.83, 1.97]}, "largest_move_of_a_host_atom_Å": 0.42, "the_cell's_moment_μB": 0, "highest_filled_orbital": {"eV": -0.3, "percent_on_the_guest": 0}, "lowest_empty_orbital": {"eV": 4.88, "percent_on_the_guest": 1}}}}, "HSE06": {"moments_and_shares": "Hirshfeld's and Voronoi's, in our DFT code", "by_charge": {"0": {"nearest_atoms_Å": {"C": [1.26, 1.27, 1.83, 1.96]}, "largest_move_of_a_host_atom_Å": 0.41, "the_cell's_moment_μB": 0, "highest_filled_orbital": {"eV": -0.33, "percent_on_the_guest": 0}, "lowest_empty_orbital": {"eV": 5.88, "percent_on_the_guest": 1}}}}, "DD-RSH-CAM": {"moments_and_shares": "Hirshfeld's and Voronoi's, in our DFT code", "by_charge": {"0": {"nearest_atoms_Å": {"C": [1.25, 1.26, 1.84, 1.96]}, "largest_move_of_a_host_atom_Å": 0.4, "the_cell's_moment_μB": 0, "highest_filled_orbital": {"eV": -0.35, "percent_on_the_guest": 0}, "lowest_empty_orbital": {"eV": 6.16, "percent_on_the_guest": 1}}}}}, "structure": {"host": {"relaxed_in": "r²SCAN", "relaxed_by": "our DFT code", "origin_choice": 2, "cell": {"a": 3.56}, "sites": [["C", "8a", 0.125, 0.125, 0.125]], "starting_structure": "a measured one from the Crystallography Open Database"}, "defect_in_r²SCAN": {"supercell_vectors_Å": [[7.119, -7.119, 0.0], [7.119, 0.0, 7.119], [0.0, -7.119, 7.119]], "the_16_nearest_atoms_from_the_guest_by_charge_Å": {"0": [["C", 1.06, 0.51, 0.47], ["C", -0.3, -0.86, -0.9], ["C", 0.01, 1.32, 1.28], ["C", -1.07, -1.64, 0.16], ["C", -1.06, 0.2, -1.68], ["C", 1.79, -0.57, 1.19], ["C", -1.84, -0.63, 1.1], ["C", -0.93, 0.3, 2.02], ["C", 1.79, 1.23, -0.62], ["C", -1.84, 1.14, -0.67], ["C", -0.93, 2.07, 0.26], ["C", 0.8, -1.55, -1.59], ["C", 0.82, -1.48, 1.99], ["C", -0.08, -2.4, 1.09], ["C", 0.81, 2.04, -1.52], ["C", -0.08, 1.13, -2.44]]}}}, "notes": {"on all the methods": ["Charges from 0 to −2 were calculated, in a supercell of 128 atoms whose images lie 10.1 Å apart. There, at one mean-value k-point, away from Γ, VASP relaxed 31 defect structures with PBEsol, and then, with r²SCAN, the best at each charge that the defect held. A relaxation stops, often at its first step in the second functional, once it is predicted to gain under 4 meV more in the first or 8 meV in the second (16 after its first step), and that gain is counted. One that runs out of steps may have up to 50 meV left. The size correction (after Kumagai and Oba) uses a static permittivity of 5.8. Of the structures in PBEsol, 24 began from random places, at a charge of 0. An earlier best structure at each such charge was also relaxed further in PBEsol, towards a tolerance of 0.2 meV. Where PBEsol left other forms near the best there, the lowest few were relaxed in r²SCAN too. That stage found no clearly lower state that is counted.", "No run was made at a positive charge, since the search stops where PBEsol shows no level of the defect's own for more holes, so such a state isn't ruled out.", "Only its likeliest places and some random ones were calculated, so a lower one may have been missed.", "A guest that takes a host atom's site, and leaves that atom between the others, can count as this defect too, but the search often misses such forms. The values aren't compared with those of the two as separate defects, which may cost less.", "Only the nearest neighbours are listed, so longer bonds may be left out.", "Every value leaves out spin–orbit coupling, which in r²SCAN hardly changes the host's gap.", "The host was relaxed with its symmetry kept. On a coarser k-mesh that both codes took, VASP's gap with the supercell's PAW files differs from our DFT code's in HSE06 by −0.018 eV (−0.3%), and in DD-RSH-CAM by −0.009 eV (−0.2%).", "DD-RSH-CAM's share of exact exchange comes from the electronic permittivity in r²SCAN, and wasn't made self-consistent. Fitted to the screening in the random-phase approximation on r²SCAN's bands, its inverse range is 1.68 Å⁻¹.", "The search can still miss a lower structure. In 91 settled defects of a random sample, twelve further random starting structures at each charge that they held lowered the least energy at some Fermi level by over 0.1 eV in 11, in r²SCAN's first supercell. The median of those falls was 0.4 eV (17% of the gap), and the largest 1.9 eV. Counting unstable charges too, 27 of 424 states fell by over 0.1 eV. This record's search had one more round than was tested there, and how often that still misses a structure wasn't measured.", "To scale any error here, 0.1 eV is 1.9% of this crystal's gap in HSE06. The tests and other runs of ours that the methods' notes cite mostly used earlier builds of the programs."], "on r²SCAN": ["Aligned by the mean electrostatic potential, HSE06's valence-band top lies 0.60 eV below r²SCAN's, and its conduction-band bottom 0.38 eV above r²SCAN's, whose gap is 4.33 eV with the supercell's settings. Unless it is said below, a deep level stays put while those edges move, so its depth changes by that edge's shift.", "With r²SCAN, VASP also relaxed the states that are stable or nearly so in a larger supercell, of 280 atoms whose images lie 12.8 Å apart, and corrected them likewise. That changed their energies by −0.13 eV at 0. The results include those changes, while the structures are the first cell's. Any other charge takes the change of the nearest one that was repeated. Counting from the valence-band top, the first cell alone gave no level in the gap. A still larger cell might move the formation energy by up to as much again, either way.", "The defect is neutral at every Fermi level, with no level in the gap.", "At a charge of 0, it has 2 C at 1.27 Å.", "From its element at 0 K, whatever else that would form, it costs 2.10 eV less.", "O₂ is taken as no richer than at 1000 K and 1 bar, and all else is at 0 K.", "HSE06 often makes so wide a gap too narrow, by a few tenths of an eV or, in the widest, by over 2 eV, so levels may lie further from one edge or both than is given, and one just inside the true gap may be missed. The edges' error also passes into the formation energies of charged states, and of those with a shallow or localised carrier.", "The chemical potentials rest on energies at 0 K in r²SCAN, by our DFT code, of the elements, the host and any competing phases, each relaxed within its symmetry and searched for lower magnetic states in small cells. Those phases were picked from lists of known and predicted crystals by earlier calculations and learned potentials' estimates, so one may have been missed. Unmeasured cells that seem to be only the host with a little of the guest weren't counted.", "The potentials depend on a compound that is made of molecules, and is counted as a solid at 0 K. If it's a gas in a real growth, the defect's cost could differ by an eV or more."], "on HSE06": ["Our DFT code then relaxed the perfect cell and one of the defect's structures in HSE06, on the same lattice. The perfect cell's atoms hardly moved. The valence-band top is the perfect cell's highest level, moved by HSE06's step from its k-point to the true top, and the gap of 5.3 eV is HSE06's by our DFT code.", "At each structure's end our DFT code searched for a lower electronic state, with the net spin free. The atoms were held in that search, so it can miss a state that is lower only once they have moved. For the states that count it found none more than 0.03 eV lower.", "With r²SCAN, VASP also relaxed the states that are stable or nearly so in a larger supercell, of 280 atoms whose images lie 12.8 Å apart, and corrected them likewise. That changed their energies by −0.13 eV at 0. HSE06 wasn't run in that cell, and its energies at those charges are given the same changes. Any other charge takes the change of the nearest one that was repeated.", "The defect is neutral at every Fermi level, with no level found in the gap. No positive state was found to be stable in the gap. No negative state was found to be stable in the gap.", "Counting from the valence-band top, the study from r²SCAN's energies, in the same gap, has no level in the gap.", "At a charge of 0, it has 2 C at 1.26 Å.", "The defect's own relaxation in HSE06 gained 0.01 eV at 0.", "HSE06 often makes so wide a gap too narrow, by a few tenths of an eV or, in the widest, by over 2 eV, so levels may lie further from one edge or both than is given, and one just inside the true gap may be missed."], "on DD-RSH-CAM": ["Our DFT code then relaxed the perfect cell and one of the defect's structures in DD-RSH-CAM, on the same lattice. The perfect cell's atoms hardly moved. The valence-band top is the perfect cell's highest level, moved by DD-RSH-CAM's step from its k-point to the true top, and the gap of 5.6 eV is DD-RSH-CAM's by our DFT code. DD-RSH-CAM's share of exact exchange falls from 100% at short range to 17% at long range, which is the inverse of the crystal's electronic permittivity, and is half way between at 0.3 Å.", "At each structure's end our DFT code searched for a lower electronic state, with the net spin free. The atoms were held in that search, so it can miss a state that is lower only once they have moved. For the states that count it found none more than 0.03 eV lower.", "With r²SCAN, VASP also relaxed the states that are stable or nearly so in a larger supercell, of 280 atoms whose images lie 12.8 Å apart, and corrected them likewise. That changed their energies by −0.13 eV at 0. DD-RSH-CAM wasn't run in that cell, and its energies at those charges are given the same changes. Any other charge takes the change of the nearest one that was repeated.", "The defect is neutral at every Fermi level, with no level found in the gap. No positive state was found to be stable in the gap. No negative state was found to be stable in the gap.", "Counting from the valence-band top, the study from r²SCAN's energies, in HSE06's gap of 5.3 eV, has no level in the gap.", "At a charge of 0, it has 2 C at 1.26 Å.", "The defect's own relaxation in DD-RSH-CAM gained 0.02 eV at 0."]}, "run_times": ["HSE06 single point, with a search for lower states, in our DFT code (128 atoms): 220 s on 8 vCPUs (AMD EPYC).", "HSE06 relaxation, with a search for lower states, in our DFT code, 2 runs (128 to 129 atoms): 91 to 356 s each on 8 vCPUs (AMD EPYC, Intel Xeon).", "HSE06 band edges of the host in our DFT code (2 atoms): 6 s on 16 vCPUs (AMD EPYC).", "DD-RSH-CAM single point, with a search for lower states, in our DFT code (128 atoms): 334 s on 8 vCPUs (AMD EPYC).", "DD-RSH-CAM relaxation, with a search for lower states, in our DFT code, 2 runs (128 to 129 atoms): 137 to 556 s each on 8 vCPUs (AMD EPYC, Intel Xeon).", "DD-RSH-CAM band edges of the host in our DFT code (2 atoms): 8 s on 16 vCPUs (AMD EPYC).", "HSE06 single point of a reference in our DFT code (2 atoms): 10 s on 8 vCPUs (AMD EPYC).", "r²SCAN single point, with a search for lower states, in our DFT code, 2 runs (128 to 129 atoms): 66 to 69 s each on 8 vCPUs (AMD EPYC).", "r²SCAN single point of a reference in our DFT code (2 atoms): 9 s on 8 vCPUs (AMD EPYC)."]}